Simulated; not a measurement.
{"formula": "SrAl2Ge2", "space_group": "I4/mmm", "property": "plasma frequency and Fermi velocity", "method": {"name": "r²SCAN", "program": "The DFT code and BoltzTraP2 26.3.1", "known_error": "In our tests on 28 metals, its plasma frequencies missed the measured ones by 13% in the median and were mostly too high, most of all in the magnets Fe and FeSn, at 1.7 and 2.6 times the measured."}, "notes": ["BoltzTraP2 interpolated the bands from 180 irreducible k-points. The sums over the Fermi surface are at 300 K, without spin–orbit coupling. The plasma frequency is Drude's, unscreened. All electrons are taken to have one mean free path λ, which isn't calculated. Correlations that make electrons heavier are left out."], "values": {"plasma_frequency_eV": 2.52, "rms_fermi_velocity_1e5_m_per_s": 6.77, "resistivity_times_mean_free_path_1e-16_ohm_m2": 53.0, "lowest_plasma_frequency_eV": 2.48, "highest_plasma_frequency_eV": 2.55, "resistivity_times_mean_free_path_along_best_axis_1e-16_ohm_m2": 52.0, "resistivity_times_mean_free_path_along_worst_axis_1e-16_ohm_m2": 55.2}, "structure": {"cell": {"a": 4.094, "c": 13.345}, "sites": [["Sr", "2a", 0, 0, 0], ["Al", "4d", 0, 0.5, 0.25], ["Ge", "4e", 0, 0, 0.3673]], "relaxed_in": "r²SCAN", "starting_structure": "a calculated one from the Alexandria database"}, "ground_state": {"method": "r²SCAN", "program": "dft", "energy_above_hull_meV_per_atom": 78, "magnetic_order": "none"}, "notes_on_the_results": {"notes": ["The plasma frequency is 2.55 eV in the ab plane and 2.48 along c, with a root mean square of 2.52. On their own k-mesh, these sums have 0.12 states per eV and atom at the Fermi level.", "The resistivity times λ is 52.0 × 10⁻¹⁶ Ω m² in the ab plane and 55.2 along c, with a harmonic mean of 53.0.", "The remaining notes are on the crystal's structure and ground state.", "The crystal lies 78 meV per atom above another structure of this formula, one from the Materials Project in space group P-3m1."]}, "run_times": {"this_property": ["r²SCAN single point with band energies, 3 runs (5 atoms, 400 k-points): from 5 s (bands at 87 k-points) to 7 s (bands at 320 k-points) on 4 vCPUs (AMD EPYC), summing to 19 s.", "BoltzTraP2, band interpolation and Boltzmann transport, 2 runs (5 atoms, 5 bands): 8 s (87 irreducible k-points) and 10 s (180 irreducible k-points) on 4 vCPUs (AMD EPYC).", "Together these used 2.5 vCPU-minutes."]}}